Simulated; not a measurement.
{"material": "amorphous SiO₂/largely crystalline HfO₂ with an oxide layer of 75% Be and 25% Y", "family": "dipole layers between amorphous silica and largely crystalline hafnia", "design": {"dopant": "Be", "codopant": "Y", "share": 25}, "added_cations_1e14_per_cm2": {"Be": 5.44, "Y": 1.81}, "method": "Learned potentials made this structure. NEP89 quenched the two films, and PET-MAD relaxed them, and then, with every mass set to 25 u, melted the middle of the stack at 5000 K, held it at 3200 K for 4.5 ps, cooled it to 1400 K in 9 ps and then to 100 K, and relaxed it. r²SCAN at 500 eV (PAW, Γ point, dipole correction) then relaxed it for up to 12 steps, towards 0.12 eV/Å. Atoms tagged 0 stayed where the potentials put them, and those tagged 2 moved as one body. The undoped stacks' and crystalline oxides' values were calculated beforehand in the DFT code, with the same PAW files. A threshold shift is the vacuum step of a blank, which is the same stack with a layer of HfO₂, less this stack's.", "check_against_measurements": "This method missed its check: for six elements, differences between mean shifts were 0.32 V off, where 0.25 was allowed and predicting no change gives 0.44. That supports a large change's direction, and not its size. The other quantities are unchecked. No measured shift was compared for Be. Measured with Y alone, in other stacks: −0.14 V for 0.1 nm of its oxide, and −0.22 V for 0.7 nm (Zheng et al., IEEE Transactions on Electron Devices, 2022).", "limits": "There is no silicon channel, gate metal or fixed charge, and the layer was put at the interface by hand. The potentials have no explicit long-range electrostatics. PET-MAD's energies favour large dipoles more than r²SCAN's do, so it probably exaggerates differences between layers. The slab's free faces can set its gap. The melt's height is fixed by an assumed volume for each oxide, which the added thickness mostly repeats.", "note": "This is one small glass. Its step scatters from glass to glass by 0.6 to 1.2 V, depending on the layer, so only the mean of many is a prediction. A state's shares are as the DFT code divides it among the atoms, and another division would give other shares.", "zero_of_the_shifts": "The blank only adds HfO₂ to HfO₂, which should shift nothing, yet its vacuum step lies 0.26 ± 0.05 V from that of the stack with no layer, for an unknown cause. So the zero of these shifts is unsure by about that much, and those from the blank were mostly more negative than the measured ones. This layer's mean shift is negative from the blank and positive from the stack with no layer, so the calculation doesn't show which way it moves a threshold.", "threshold_shift_of_all_cells_V": {"mean": -0.084, "standard_error": 0.073, "cells": 128, "mean_from_the_stack_with_no_layer": 0.18}, "r2SCAN": {"vacuum_step_hafnia_less_silica_eV": -0.078, "slab_gap_eV": 3.692, "highest_filled_state_shares": {"O": 0.95, "Si": 0.0, "Hf": 0.05, "Be": 0.0, "Y": 0.0}, "lowest_empty_state_shares": {"O": 0.58, "Si": 0.4, "Hf": 0.0, "Be": 0.01, "Y": 0.01}, "threshold_shift_V": -1.492, "largest_force_left_eV_per_angstrom": 0.051, "dopants": {"Be": {"effective_coordination_number": 3.2, "oxygen_bond_angstrom": 1.581, "share_of_its_oxygens_on_Si": 0.56, "share_of_its_oxygens_on_Hf": 0.44}, "Y": {"effective_coordination_number": 5.13, "oxygen_bond_angstrom": 2.267, "share_of_its_oxygens_on_Si": 0.3, "share_of_its_oxygens_on_Hf": 0.6}}, "Si_O_Si_bridges": 41, "oxygens_on_one_Si": 13, "O_O_bonds": 0}, "structure_from_the_learned_potentials": {"cell_angstrom": [10.5, 10.5, 28.0], "elements": "O Si Si O O Si Si O O Si O O O O O O Si Si O O O O O Si O O O O O Si O O Si Si Si O O O O O Si O Si O O Si O Si O O O O O O Si Si Si O Si O Si O O O O O Si Si Si O O O O O O O Hf O O Hf Hf O Hf O Hf O O Hf O O O Hf O O Hf O Hf O O Hf O O O O Hf O O O Hf Hf O O O Hf O Hf O Hf O O O Hf O Hf O Hf O O O Hf O O Hf O O Hf O Hf O O O Hf O O Be O Be O Be Y O O Be Be O Y O O O Be O", "tags": "01110110100100100000110011110000010110001101001101000110001101001101100012212112121121211212222111121122221221122221211121122112121112212211212211111111111111111", "positions_angstrom": [[3.617, 1.126, 7.414], [0.041, 3.075, 10.925], [7.444, 8.561, 13.071], [7.691, 0.784, 10.052], [2.63, 7.328, 5.587], [6.969, 5.708, 11.796], [3.618, 1.185, 11.279], [6.095, 4.151, 5.824], [7.373, 6.911, 12.869], [1.507, 3.139, 6.21], [9.418, 0.23, 6.041], [2.063, 8.243, 10.073], [2.141, 4.634, 5.971], [0.182, 6.115, 6.033], [6.134, 2.904, 10.185], [10.441, 2.784, 5.878], [6.279, 2.517, 6.014], [1.749, 6.162, 6.363], [7.219, 9.412, 6.893], [8.988, 1.961, 7.964], [2.838, 1.557, 9.894], [0.561, 3.196, 12.368], [2.459, 2.173, 5.313], [8.832, 9.543, 6.994], [6.669, 4.524, 12.829], [4.425, 8.441, 10.98], [8.185, 5.378, 10.781], [2.675, 7.567, 12.766], [9.32, 8.074, 6.597], [2.61, 7.685, 8.683], [4.846, 8.746, 6.354], [6.202, 2.205, 7.613], [6.778, 5.261, 6.815], [4.519, 2.008, 15.442], [9.443, 6.507, 6.969], [10.124, 1.692, 10.235], [7.03, 1.84, 12.439], [1.699, 2.822, 7.805], [9.465, 6.393, 8.601], [7.808, 2.2, 5.563], [10.136, 8.258, 12.202], [5.797, 6.263, 10.82], [3.26, 8.761, 6.13], [10.164, 6.988, 11.137], [5.09, 1.649, 5.298], [9.194, 1.832, 6.339], [3.656, 2.397, 12.249], [2.407, 8.712, 11.614], [9.324, 9.931, 8.492], [10.414, 4.418, 10.064], [3.969, 6.852, 8.996], [2.619, 8.9, 7.608], [6.53, 4.688, 8.314], [8.672, 9.021, 12.118], [6.596, 1.557, 10.973], [3.077, 2.262, 8.441], [6.088, 8.315, 7.26], [6.265, 6.781, 6.77], [9.58, 5.863, 10.13], [3.193, 10.215, 11.921], [3.602, 1.123, 5.783], [5.193, 0.612, 10.938], [8.343, 5.433, 6.47], [1.749, 6.509, 7.971], [5.997, 9.288, 12.816], [9.11, 7.585, 16.662], [5.746, 3.326, 8.691], [9.047, 0.915, 9.197], [5.118, 7.445, 9.945], [5.972, 8.356, 8.893], [3.092, 10.142, 5.28], [4.138, 3.494, 8.541], [3.339, 4.816, 13.28], [0.222, 7.919, 20.696], [0.271, 9.67, 22.651], [9.465, 9.653, 18.298], [1.637, 9.669, 21.176], [10.26, 7.809, 13.741], [5.204, 2.986, 14.29], [6.886, 2.662, 21.195], [10.264, 7.716, 18.609], [5.475, 0.917, 20.706], [8.94, 1.94, 15.916], [4.034, 4.844, 17.671], [9.478, 4.413, 22.287], [2.901, 2.363, 15.277], [8.33, 9.666, 22.716], [0.027, 4.294, 18.549], [0.341, 2.376, 15.305], [7.997, 4.412, 20.908], [7.869, 3.007, 14.648], [6.886, 6.163, 21.194], [3.073, 9.667, 22.711], [8.332, 6.166, 22.716], [1.637, 2.668, 21.174], [6.749, 9.636, 19.06], [5.49, 8.089, 18.587], [4.997, 2.25, 16.986], [9.847, 5.256, 14.749], [6.889, 9.664, 21.19], [1.452, 9.663, 19.079], [4.32, 10.129, 18.178], [5.516, 2.662, 22.667], [5.47, 4.412, 20.708], [1.636, 6.169, 21.176], [2.752, 7.919, 20.892], [9.404, 5.934, 18.71], [8.0, 7.914, 20.903], [9.476, 7.915, 22.286], [5.857, 4.452, 18.276], [6.37, 6.302, 18.997], [5.472, 7.908, 20.708], [8.33, 2.662, 22.72], [9.478, 0.915, 22.285], [5.517, 6.16, 22.667], [5.239, 9.013, 14.931], [0.22, 4.417, 20.695], [5.886, 0.97, 18.357], [7.449, 8.774, 14.666], [1.141, 7.829, 17.114], [0.273, 2.668, 22.652], [2.642, 9.43, 17.399], [6.601, 2.71, 19.095], [4.219, 4.416, 22.288], [5.515, 9.664, 22.657], [2.543, 6.017, 17.352], [1.449, 6.077, 19.062], [2.754, 0.916, 20.89], [9.567, 2.488, 17.823], [4.219, 7.915, 22.288], [4.536, 7.174, 14.269], [4.899, 0.464, 15.064], [0.282, 0.897, 18.587], [2.75, 4.421, 20.892], [0.272, 6.166, 22.653], [8.16, 9.432, 16.658], [0.225, 0.922, 20.694], [4.22, 0.915, 22.287], [1.548, 0.645, 16.977], [1.275, 2.64, 19.096], [8.003, 0.914, 20.9], [0.075, 6.944, 15.43], [3.074, 2.667, 22.703], [3.073, 6.169, 22.708], [4.125, 3.504, 13.207], [9.337, 0.057, 15.572], [2.982, 7.632, 14.616], [3.638, 7.643, 17.982], [3.673, 6.305, 13.23], [7.639, 5.18, 14.855], [0.988, 4.755, 16.854], [7.363, 0.818, 16.999], [1.612, 1.698, 15.845], [6.717, 2.902, 13.521], [0.859, 9.25, 11.916], [1.356, 4.092, 14.372], [6.973, 4.718, 16.751], [6.129, 8.548, 16.696], [2.098, 6.413, 15.211], [4.975, 9.66, 11.703], [3.185, 8.929, 15.472]]}, "structure_after_r2SCAN": {"cell_angstrom": [10.5, 10.5, 28.0], "elements": "O Si Si O O Si Si O O Si O O O O O O Si Si O O O O O Si O O O O O Si O O Si Si Si O O O O O Si O Si O O Si O Si O O O O O O Si Si Si O Si O Si O O O O O Si Si Si O O O O O O O Hf O O Hf Hf O Hf O Hf O O Hf O O O Hf O O Hf O Hf O O Hf O O O O Hf O O O Hf Hf O O O Hf O Hf O Hf O O O Hf O Hf O Hf O O O Hf O O Hf O O Hf O Hf O O O Hf O O Be O Be O Be Y O O Be Be O Y O O O Be O", "tags": "01110110100100100000110011110000010110001101001101000110001101001101100012212112121121211212222111121122221221122221211121122112121112212211212211111111111111111", "positions_angstrom": [[3.617, 1.126, 7.414], [0.047, 3.066, 10.89], [7.421, 8.594, 12.97], [7.662, 0.785, 10.024], [2.63, 7.328, 5.587], [6.963, 5.721, 11.74], [3.595, 1.202, 11.247], [6.095, 4.151, 5.824], [7.354, 6.943, 12.783], [1.507, 3.139, 6.21], [9.418, 0.23, 6.041], [2.042, 8.263, 10.047], [2.141, 4.634, 5.971], [0.182, 6.115, 6.033], [6.142, 2.917, 10.178], [10.441, 2.784, 5.878], [6.279, 2.517, 6.014], [1.749, 6.162, 6.363], [7.219, 9.412, 6.893], [8.988, 1.961, 7.964], [2.799, 1.551, 9.868], [0.592, 3.183, 12.316], [2.459, 2.173, 5.313], [8.832, 9.543, 6.994], [6.632, 4.541, 12.753], [4.414, 8.45, 10.942], [8.196, 5.374, 10.757], [2.594, 7.63, 12.718], [9.32, 8.074, 6.597], [2.61, 7.685, 8.683], [4.846, 8.746, 6.354], [6.202, 2.205, 7.613], [6.778, 5.261, 6.815], [4.468, 2.048, 15.322], [9.443, 6.507, 6.969], [10.109, 1.682, 10.217], [6.98, 1.822, 12.425], [1.699, 2.822, 7.805], [9.465, 6.393, 8.601], [7.808, 2.2, 5.563], [10.09, 8.315, 12.111], [5.8, 6.249, 10.751], [3.26, 8.761, 6.13], [10.175, 7.002, 11.103], [5.09, 1.649, 5.298], [9.194, 1.832, 6.339], [3.66, 2.433, 12.179], [2.33, 8.769, 11.58], [9.324, 9.931, 8.492], [10.418, 4.415, 10.04], [3.969, 6.852, 8.996], [2.619, 8.9, 7.608], [6.53, 4.688, 8.314], [8.618, 9.042, 11.968], [6.569, 1.553, 10.954], [3.077, 2.262, 8.441], [6.088, 8.315, 7.26], [6.265, 6.781, 6.77], [9.59, 5.859, 10.122], [3.163, 10.235, 11.878], [3.602, 1.123, 5.783], [5.158, 0.625, 10.866], [8.343, 5.433, 6.47], [1.749, 6.509, 7.971], [5.984, 9.331, 12.713], [9.075, 7.628, 16.526], [5.746, 3.326, 8.691], [9.032, 0.909, 9.196], [5.114, 7.449, 9.935], [5.972, 8.356, 8.893], [3.092, 10.142, 5.28], [4.138, 3.494, 8.541], [3.295, 4.85, 13.184], [0.168, 7.974, 20.521], [0.217, 9.725, 22.476], [9.431, 9.706, 18.16], [1.583, 9.724, 21.001], [10.202, 7.921, 13.655], [5.174, 3.048, 14.21], [6.832, 2.717, 21.02], [10.226, 7.762, 18.457], [5.421, 0.972, 20.531], [8.888, 1.964, 15.781], [3.986, 4.889, 17.456], [9.424, 4.468, 22.112], [2.857, 2.393, 15.123], [8.276, 9.721, 22.541], [-0.016, 4.348, 18.382], [0.289, 2.421, 15.176], [7.943, 4.467, 20.733], [7.834, 3.072, 14.545], [6.832, 6.218, 21.019], [3.019, 9.722, 22.536], [8.278, 6.221, 22.541], [1.583, 2.723, 20.999], [6.71, 9.678, 18.876], [5.428, 8.133, 18.432], [4.92, 2.288, 16.868], [9.807, 5.328, 14.566], [6.835, 9.719, 21.015], [1.414, 9.722, 18.911], [4.269, 10.162, 18.037], [5.462, 2.717, 22.492], [5.416, 4.466, 20.533], [1.582, 6.224, 21.001], [2.698, 7.974, 20.717], [9.363, 5.982, 18.558], [7.946, 7.969, 20.728], [9.422, 7.97, 22.111], [5.784, 4.49, 18.14], [6.298, 6.348, 18.827], [5.418, 7.962, 20.533], [8.276, 2.717, 22.545], [9.424, 0.97, 22.11], [5.463, 6.215, 22.492], [5.206, 9.062, 14.81], [0.166, 4.472, 20.52], [5.83, 1.017, 18.215], [7.436, 8.818, 14.553], [1.101, 7.897, 16.959], [0.219, 2.723, 22.477], [2.595, 9.483, 17.239], [6.557, 2.755, 18.929], [4.165, 4.471, 22.114], [5.461, 9.719, 22.482], [2.507, 6.075, 17.179], [1.409, 6.126, 18.882], [2.7, 0.971, 20.715], [9.526, 2.534, 17.667], [4.165, 7.97, 22.114], [4.502, 7.226, 14.148], [4.886, 0.52, 14.929], [0.247, 0.951, 18.421], [2.696, 4.476, 20.717], [0.218, 6.221, 22.478], [8.117, 9.483, 16.551], [0.171, 0.977, 20.519], [4.166, 0.97, 22.112], [1.504, 0.688, 16.806], [1.234, 2.698, 18.919], [7.949, 0.969, 20.725], [0.04, 6.994, 15.306], [3.02, 2.722, 22.528], [3.019, 6.224, 22.533], [4.09, 3.549, 13.143], [9.291, 0.087, 15.441], [2.93, 7.73, 14.457], [3.593, 7.687, 17.791], [3.616, 6.327, 13.187], [7.613, 5.228, 14.773], [0.914, 4.845, 16.662], [7.309, 0.87, 16.845], [1.562, 1.731, 15.677], [6.673, 2.946, 13.457], [0.79, 9.336, 11.812], [1.303, 4.138, 14.288], [6.945, 4.748, 16.649], [6.088, 8.581, 16.549], [2.071, 6.495, 15.058], [4.949, 9.677, 11.63], [3.147, 9.022, 15.298]]}, "run_times": ["melt and quench of 2 cells with the learned potential PET-MAD, 64 runs (161 atoms): 2,073 to 7,025 s each on 4 vCPUs (AMD EPYC, Intel Xeon).", "r²SCAN relaxation, 128 runs (161 atoms): 112 to 794 s each on 16 vCPUs (AMD EPYC, Intel Xeon).", "HSE06 single point, 4 runs (161 atoms): 350 to 705 s each on 16 vCPUs (AMD EPYC, Intel Xeon)."]}